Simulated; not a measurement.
{"formula": "MnSc2S4", "space_group": "Fd-3m", "property": "lattice thermal conductivity", "of": {"temperature_K": 600}, "method": {"name": "the phonons' Boltzmann equation with three-phonon, four-phonon and isotope scattering but none by spins, and wave-like tunnelling between branches, on forces from r²SCAN", "program": "The DFT code, phono3py 4.13 and FourPhonon 1.3, with our own scripts for the force constants", "known_error": "In our test of r²SCAN near 300 K on 44 crystals that are bonded in three dimensions, it lay typically 13% above single crystals' measured values and 50% above polycrystals', and one in ten was off by a factor of 2. None of those was a metal or a magnet, or held hydrogen."}, "notes": ["The conductivity is a mean over directions, for the perfect lattice as it is at 0 K, whether or not that survives to this temperature.", "The force constants were fitted to the forces in 22 randomly displaced supercells, with Born charges found by perturbation theory with PBEsol+U, on the crystal as relaxed in that, with a U of 3.9 eV on Mn.", "The strongest bonds set the cubic forces' share, which says little of a loosely held atom.", "The carriers' medians are weighted by the heat that each mode carries, and that of the free path needn't be the product of the other two. These medians follow whichever modes still carry the heat, so more scattering can raise them.", "Branches are counted from the lowest at each wavevector.", "The phonons' mesh has 729 wavevectors, and a listed mode's share of the heat is that of all its equivalent wavevectors together. The modes nearest Γ also stand for the longer waves that the mesh misses, so their shares, and those of the lowest frequencies, depend on the mesh.", "Tunnelling between branches is in the conductivity, and is left out of the shares of the heat and of the medians.", "The grains' walls are taken to scatter every phonon.", "The heat capacity and the diffusivity too are the vibrations' alone.", "Wavevectors q are in the reciprocal axes of the conventional cell.", "The remaining notes are on the crystal's structure and ground state.", "r²SCAN can choose the wrong magnetic order, or give one to a crystal that really has none."], "caution": "The crystal's structure or ground state is in some doubt; see the notes after the results.", "structure": {"origin_choice": 2, "cell": {"a": 10.605}, "sites": [["Mn", "8a", 0.125, 0.125, 0.125], ["Sc", "16d", 0.5, 0.5, 0.5], ["S", "32e", 0.2566, 0.2566, 0.2566]], "relaxed_in": "r²SCAN", "starting_structure": "a measured one from the Crystallography Open Database"}, "values": {"conductivity_W_per_m_K": 4.3, "isotopically_pure_conductivity_W_per_m_K": 4.3, "conductivity_in_100_nm_grains_W_per_m_K": 2.7, "frequency_below_which_heat_is_carried_in_100_nm_grains_cm-1": {"50%": 65, "90%": 178}, "percent_of_heat_by_the_lowest_three_branches_in_100_nm_grains": 71, "lattice_thermal_diffusivity_mm2_per_s": 2.3, "isochoric_heat_capacity_MJ_per_m3_K": 1.89, "heat_carriers": {"median_free_path_nm": 53, "median_speed_km_per_s": 3.0, "median_lifetime_ps": 13, "percent_of_heat_capacity_that_carries_half_the_heat": 0.62}, "frequency_below_which_heat_is_carried_cm-1": {"50%": 49, "90%": 150}, "percent_of_heat_by_frequency_cm-1": {"0 to 20": 9, "20 to 40": 32, "40 to 60": 17, "60 to 80": 21, "80 to 100": 3, "100 to 120": 4, "120 to 140": 2, "140 to 160": 3, "160 to 180": 3, "180 to 200": 1, "over 200": 5}, "percent_of_heat_by_branch": {"1": 25, "2": 34, "3": 23, "4": 0, "5": 2, "6": 2, "7 to 42": 14}, "modes_that_carry_the_most_heat": [{"branch": 3, "at": "q = (1/9, 1/9, 1/9)", "equivalent_wavevectors": 8, "frequency_cm-1": 39, "speed_km_per_s": 6.4, "lifetime_ps": 30, "percent_of_heat": 8.8}, {"branch": 1, "at": "q = (1/9, 1/9, 1/9)", "equivalent_wavevectors": 8, "frequency_cm-1": 17, "speed_km_per_s": 2.8, "lifetime_ps": 82, "percent_of_heat": 4.6}, {"branch": 2, "at": "q = (1/9, 1/9, 1/9)", "equivalent_wavevectors": 8, "frequency_cm-1": 17, "speed_km_per_s": 2.8, "lifetime_ps": 82, "percent_of_heat": 4.6}, {"branch": 1, "at": "q = (2/9, 0, 0)", "equivalent_wavevectors": 6, "frequency_cm-1": 24, "speed_km_per_s": 3.4, "lifetime_ps": 79, "percent_of_heat": 4.4}, {"branch": 2, "at": "q = (2/9, 0, 0)", "equivalent_wavevectors": 6, "frequency_cm-1": 24, "speed_km_per_s": 3.4, "lifetime_ps": 79, "percent_of_heat": 4.4}, {"branch": 3, "at": "q = (1/3, 1/9, 1/9)", "equivalent_wavevectors": 24, "frequency_cm-1": 70, "speed_km_per_s": 5.7, "lifetime_ps": 8.5, "percent_of_heat": 4.2}, {"branch": 2, "at": "q = (2/9, 2/9, 0)", "equivalent_wavevectors": 12, "frequency_cm-1": 34, "speed_km_per_s": 3.4, "lifetime_ps": 41, "percent_of_heat": 3.9}, {"branch": 2, "at": "q = (1/3, 1/9, 1/9)", "equivalent_wavevectors": 24, "frequency_cm-1": 37, "speed_km_per_s": 3.0, "lifetime_ps": 27, "percent_of_heat": 3.7}], "heat_capacity_weighted_anharmonic_linewidth_percent_of_frequency": 3.0, "cubic_forces_at_classical_thermal_displacements_percent_of_harmonic": 27, "four_phonon_percent_of_heat_carrying_phonons_scattering": 11, "tunnelling_percent_of_conductivity": 9}, "ground_state": {"method": "r²SCAN", "program": "dft", "energy_above_hull_meV_per_atom": 0, "magnetic_order": "antiferromagnetic"}, "notes_on_the_results": {"notes": ["The forces are those of the antiferromagnetic state that was calculated, at 0 K. Its spins then have less symmetry than the crystal, so the fit averages the force constants over their domains, and misses the harmonic forces by 0.9%. Heat that the spins carry is left out, and so is their scattering of phonons. That scattering would lower the lattice's part, above all where the spins are disordered. In our test at 300 K, MnF₂, MnO and MnTe, and NiO and Fe₂O₃ with a U, came out at 0.7 to 1.4 times their measured conductivities, but Cr₂O₃ at 3.4 times.", "The conductivity would be 11% higher without four-phonon scattering, and unchanged in the relaxation-time approximation.", "Our own correction for the longest sound waves, which phono3py's mesh samples poorly, gives 14% of the conductivity.", "Tunnelling isn't calculated again for the mean values without four-phonon scattering, with one isotope of each element and in grains, but is held at 0.39 W/(m K).", "By the fitted force constants, the lowest optical mode at Γ is 96 cm⁻¹, with 60% of its kinetic energy on Sc and 40% on S; and the lowest mode of the waves that double the cell, at L, is 61 cm⁻¹, moving the atoms mostly across the wavevector, with 46% of its kinetic energy on S, 39% on Sc and 14% on Mn.", "A separate calculation of its harmonic spectrum, by frozen waves, found no imaginary mode at its own wavevectors.", "The remaining notes are on the crystal's structure and ground state.", "Without a U, the gap in r²SCAN of a compound with moments on an open d shell can be several times too narrow."]}, "run_times": {"this_property": ["Drawing of randomly displaced supercells: 1 s on 4 vCPUs (Intel Xeon).", "r²SCAN single point, 13 runs (spin-polarised): from 22 s (84 atoms, 4 k-points) to 4.0 min (140 atoms, 4 k-points) on 16 vCPUs, summing to 23 min.", "r²SCAN single point, 5 runs (spin-polarised): from 4 s (112 atoms, 4 k-points) to 5 s (140 atoms, 3 k-points) on one H100 GPU, summing to 22 s.", "r²SCAN single point, 8 runs (spin-polarised): from 2.1 min (84 atoms, 6 k-points) to 9.2 min (112 atoms, 4 k-points) on 4 vCPUs, summing to 34 min.", "PBEsol+U single point, 2 runs (28 atoms, spin-polarised): 16 s (3×3×3 k-mesh) and 86 s (64 k-points) on 4 vCPUs.", "PBEsol+U relaxation (28 atoms, 3×3×3 k-mesh, spin-polarised, 5 steps): 4 s on one H100 GPU.", "PBEsol+U single point with band energies, 2 runs (28 atoms, 64 k-points, spin-polarised): 87 s (bands at 4 k-points) and 1.8 min (bands at 42 k-points) on 4 vCPUs (Intel Xeon).", "PBEsol+U DFPT permittivity and Born charges with their ground state (28 atoms, 36 k-points, 384-point k-mesh for the field's response in a reduced basis, spin-polarised): 4.6 min on one H100 GPU.", "phono3py and FourPhonon, phonon Boltzmann transport with three-phonon scattering and randomly sampled four-phonon processes, after a fit of force constants to given forces (14 atoms, 729 three-phonon q-points): 1.8 min on 16 vCPUs (AMD EPYC).", "Together these used 9.3 vCPU-hours and 5.1 min of an H100."]}}